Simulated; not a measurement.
{"formula": "K4AuICl2", "space_group": "P2/m", "property": "relaxed structure and formation energy", "method": {"name": "r²SCAN+rVV10", "program": "our DFT code"}, "notes": ["A learned potential took the relaxation's first steps, and DFT finished it. No distortion of lower symmetry was looked for, except any that an order of spins or orbitals brings, so the crystal may be unstable against one.", "The values with spin–orbit coupling rest on a further run, with no atom moved. All the others leave it out. In our tests on six compounds, our DFT code and VASP differed by 0.01 eV per atom on average in the coupling's effect on the formation energy.", "The hull is built from a list of measured and predicted phases of these elements, in the same method. Most of those were relaxed by a learned potential and then loosely by DFT, which in a few left the potential's cell as it was.", "In our tests the cohesive energies of 22 transition metals missed by 0.4 eV per atom on average, and a compound carries its elements' errors in proportion.", "A label such as K1 counts that element's sites, in the structure's order.", "The formation energy is relative to bcc K, fcc Au, solid I₂ and Cl₂ molecules.", "Our list of phases has no other structure of this formula, so none was compared.", "In our tests on compounds of Rh, Ir, Pd, Pt or Au with oxygen or a halogen, the gap in r²SCAN+rVV10 was typically 30 to 50% narrower than HSE06's, which may itself be too wide.", "With spin–orbit coupling a gap in r²SCAN+rVV10 is usually too narrow, so it needn't be nearer the real one than the gap without."], "structure": {"cell": {"a": 7.924, "b": 4.581, "c": 8.078, "beta": 109.14}, "sites": [["K", "2m", 0.2351, 0, 0.7235], ["K", "2n", 0.2511, 0.5, 0.2713], ["Au", "1a", 0, 0, 0], ["I", "1e", 0.5, 0.5, 0], ["Cl", "1f", 0, 0.5, 0.5], ["Cl", "1g", 0.5, 0, 0.5]], "relaxed_in": "r²SCAN+rVV10", "before_relaxation": {"source": "a calculated one from the Alexandria database", "space_group": "P2/m", "cell": {"a": 8.148, "b": 4.691, "c": 8.289, "beta": 109.06}, "sites": [["K", "2m", 0.2368, 0, 0.7248], ["K", "2n", 0.2532, 0.5, 0.2723], ["Au", "1a", 0, 0, 0], ["I", "1e", 0.5, 0.5, 0], ["Cl", "1f", 0, 0.5, 0.5], ["Cl", "1g", 0.5, 0, 0.5]]}}, "values": {"formation_energy_eV_per_atom": -1.584, "energy_above_hull_meV_per_atom": 51, "cohesive_energy_eV_per_atom": 3.03, "band_gap_eV": 3.41, "gap_is_direct": true, "least_direct_gap_eV": 3.41, "density_g_per_cm3": 3.3, "volume_Å3_per_atom": 34.62, "magnetic_order": "none", "formation_energy_with_spin_orbit_eV_per_atom": -1.563, "band_gap_with_spin_orbit_eV": 3.28, "least_direct_gap_with_spin_orbit_eV": 3.28, "dimensions_of_bonding": 3, "is_polar": false, "nearest_neighbours_Å": {"K–Cl": 3.13, "K–Au": 3.34, "K–I": 3.4}, "neighbours": {"K1": "3 Cl (2 at 3.13 and 1 at 3.19 Å), 1 Au at 3.35 Å and 2 I at 3.40 Å", "K2": "3 Cl (1 at 3.13 and 2 at 3.19 Å), 2 Au at 3.34 Å and 1 I at 3.40 Å [KCl₃I, with angles of 90, 92, 93 and 176°]", "Au": "6 K (4 at 3.34 and 2 at 3.35 Å) [octahedron, angles 84 to 96°]", "I": "6 K at 3.40 Å", "Cl1": "6 K at 3.13 Å", "Cl2": "6 K at 3.19 Å"}, "lowest_mixture_of_other_formulas": [{"formula": "KCl", "space_group": "Fm-3m", "share_of_atoms": 0.5, "formation_energy_eV_per_atom": -2.288, "structure_is_from": "the Materials Project"}, {"formula": "KI", "space_group": "Fm-3m", "share_of_atoms": 0.25, "formation_energy_eV_per_atom": -1.693, "structure_is_from": "the Materials Project"}, {"formula": "K3Au2", "space_group": "C2/c", "share_of_atoms": 0.125, "formation_energy_eV_per_atom": -0.233, "structure_is_from": "our own calculations"}, {"formula": "K2Au3", "space_group": "Immm", "share_of_atoms": 0.125, "formation_energy_eV_per_atom": -0.31, "structure_is_from": "the Materials Project"}], "energy_above_that_mixture_meV_per_atom": 51}, "notes_on_the_results": {"notes": ["No moments survive from a start with parallel spins.", "The band gap is direct, at the zone-boundary point k = (0, 0.5, 0). Here k is in the reciprocal axes of the conventional cell."], "on_the_method": {"known_error": "On compounds with a large volume per atom in our tests, it missed measured formation enthalpies by 0.06 eV per atom and volumes by 1.7% on average. Its competing phases and elements may have used any of our builds. Put on one zero, their energies agreed within 0.13 meV per atom in nine of ten, but about one magnetic run in fifty ended in another state."}}, "run_times": {"relaxation_and_ground_state": ["The learned potential PET-MAD, first guess at the structure, which DFT may not use (8 atoms): 16 s on 4 vCPUs (AMD EPYC).", "Our DFT code, r²SCAN+rVV10 single point, 3 runs (8 atoms): from 17 s (32 k-points, spin-polarised) to 22 s (128 k-points) on 4 vCPUs (Intel Xeon), summing to 57 s.", "Our DFT code, r²SCAN+rVV10 relaxation (8 atoms, 32 k-points, 5 steps): 17 s on 4 vCPUs (Intel Xeon).", "Our DFT code, r²SCAN+rVV10 single point with band energies (8 atoms, 32 k-points, bands at 96 k-points): 8 s on 16 vCPUs (Intel Xeon).", "Our DFT code, r²SCAN+rVV10 single point with band energies (8 atoms, 32 k-points, bands at 34 k-points): 18 s on 4 vCPUs (Intel Xeon).", "Our DFT code, r²SCAN+rVV10+SOC single point with band energies, 2 runs (8 atoms, 32 k-points): 10 s (bands at 10 k-points) and 11 s (with a search for the band edges over many further k-points) on 16 vCPUs (Intel Xeon).", "Together these used 15 vCPU-minutes."]}}